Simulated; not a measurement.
{"property": "migration barrier of a dopant or an impurity", "host": "GeO2", "host_structure": "rutile", "guest": "Cu", "defect": "interstitial Cu", "charge": 2, "unpaired_electrons": 1, "choice_of_charge": "A rough first look in r²SCAN tried the charges +2, +1 and 0, and set aside 0, for which it had no lowest form that held its carriers. This one was taken as the lowest of the rest over part of the gap. It needn't be the stable one at a given Fermi level.", "definition": "The highest point of the lowest path that was found on which the guest can travel without end in at least one direction, counted from the defect's lowest form (a form is a relaxed local minimum), at a fixed charge and spin. As for diffusion in equilibrium, the path needn't pass through that form, though a guest that starts there has to get out of it first. The guest may take a host atom's site while that atom stays beside it (within 3.3 Å for the lowest form, unless the path has a lower one, and about 4.7 Å on the way, or 0.3 Å more in the larger cell). It leaves out the energy to form the defect, and any trapping at others.", "method": "Plane-wave PAW DFT in our DFT code, on the host's r²SCAN lattice, with the supercell fixed and all atoms free. Forms were relaxed from many starts and joined by climbing-image elastic bands, in r²SCAN at 420 eV, in 96 sites with one mean-value k-point. The search then went on from its low forms and hops in 288 sites with one mean-value k-point. In all it took 72 relaxations and 43 bands in r²SCAN. r²SCAN's barrier is from single points on the deciding structures, at 520 eV with 2×2×2 k-points. HSE06's adds to each of those the change from r²SCAN to HSE06 in the 96-site cell, where both relaxed the forms and the bands. HSE06 had no search of its own. The number of unpaired electrons was held, and a path on which it changes could be lower. A charged cell has a uniform background, and no correction, which would nearly cancel in a barrier. There is no zero-point, thermal, spin–orbit or added dispersion term.", "known_errors": "Against measured barriers of interstitials, r²SCAN missed 13 in covalent semiconductors, mostly silicon, by 0.11 eV on average (at worst 0.75 too low); 5 of H, Li and He in TiO₂, SnO₂ and In₂O₃ by 0.42 eV on average (at worst 1.15 too low); and 10 loosely measured ones, most in nitrides, by 0.43 eV on average (at worst 1.15 too low). HSE06 did about as well. None was of a halogen or in HfO₂, ZrO₂ or Al₂O₃, and a measured barrier can include trapping or be along a harder direction. The search can miss a lower form or path. A second one, with other random starts and twice the effort, moved 3 of 97 barriers by over 0.1 eV. VASP, on the same structures, came within 0.02 eV of 18 r²SCAN barriers of closed-shell defects in hosts with a gap, on average, and 0.11 at worst.", "migration_barrier_eV": {"r2SCAN": 0.4, "HSE06": 0.38}, "r2SCAN_barrier_is_for_travel": "along [0 0 1]", "directions": {"about": "These are r²SCAN's as relaxed, and those by extent count from form A. Directions and planes are in the conventional cell, and stand for their equivalents, which together may span more dimensions than one path does. All but the lowest had a lighter search, and so are upper bounds.", "r2SCAN_barriers_by_extent_of_travel_eV": {"along [0 0 1]": 0.4, "in all three dimensions": 2.27}}, "path": {"about": "Structures and energies here are r²SCAN's as relaxed, before the final single points, and energies count from form A. A letter stands for all of a form's copies by symmetry, and a hop may be taken either way. Up to five of the lowest forms are listed, with those on the path. Other atoms than those named may lie well off their sites.", "forms": {"A": {"r2SCAN_energy_eV": 0.0, "is": "Cu between the sites. Nearest to the guest are 2 O at 1.81 Å and 4 O at 2.11 Å."}, "B": {"r2SCAN_energy_eV": 0.94, "is": "Cu between the sites, with a displaced Ge atom 2.5 Å from it. Nearest to the guest are 3 O at 1.79 to 1.82 Å and 1 O at 2.11 Å."}}, "hops": [{"hop": 1, "between": ["A", "A"], "largest_moves": "Cu by 1.4 Å", "r2SCAN_energies_along_it_eV": [0.0, 0.16, 0.4, 0.16, 0.0], "is_the_highest": true}], "a_sequence_of_hops_that_repeats": [1], "at_the_highest_saddle": "Nearest to the guest are 4 O at 1.87 Å."}, "r2SCAN_as_relaxed_by_sites_in_the_supercell_eV": {"96": 0.4, "288": 0.4, "96, for the larger cell's form and saddle": 0.4}, "structures": {"about": "The cells are the host's r²SCAN ones. The atoms are those within 4.5 Å of the guest, in Å from it, as r²SCAN relaxed them. The saddle needn't lie beside the lowest form.", "space_group": "P4_2/mnm (136)", "conventional_cell_ang": [[4.41, 0.0, 0.0], [0.0, 4.41, 0.0], [0.0, 0.0, 2.87]], "supercell_ang": [[8.821, 8.821, 8.609], [8.821, -8.821, -8.609], [-8.821, 8.821, -8.609]], "lowest_form": ["Cu 0.00 0.00 0.00", "O 0.93 1.55 0.00", "O -0.93 -1.55 0.00", "O 1.36 -0.85 1.37", "O -1.36 0.85 1.37", "O -1.36 0.85 -1.37", "O 1.36 -0.85 -1.37", "Ge 2.50 -0.07 0.00", "Ge -2.50 0.07 0.00", "Ge 0.01 2.38 -1.46", "Ge -0.01 -2.38 -1.46", "Ge -0.01 -2.38 1.46", "Ge 0.01 2.38 1.46", "O 0.88 -3.12 0.00", "O -0.88 3.12 0.00", "O -0.84 -1.37 -2.82", "O 0.84 1.37 -2.82", "O -0.84 -1.37 2.82", "O 0.84 1.37 2.82", "O -3.10 -0.86 -1.44", "O 3.10 0.86 -1.44", "O -3.10 -0.86 1.44", "O 3.10 0.86 1.44", "Ge 2.20 0.00 -2.86", "Ge -2.20 0.00 -2.86", "Ge 2.20 0.00 2.86", "Ge -2.20 0.00 2.86", "O 3.64 -1.42 0.00", "O -3.64 1.42 0.00", "O -1.36 -3.63 -1.44", "O 1.36 3.63 -1.44", "O 1.36 3.63 1.44", "O -1.36 -3.63 1.44", "O -0.88 3.08 -2.88", "O 0.88 -3.08 -2.88", "O 0.88 -3.08 2.88", "O -0.88 3.08 2.88"], "highest_saddle": ["Cu 0.00 0.00 0.00", "O 0.92 1.49 0.66", "O -0.92 -1.49 0.66", "O -1.49 0.92 -0.66", "O 1.49 -0.92 -0.66", "Ge -2.48 0.05 0.74", "Ge 0.05 2.48 -0.75", "Ge 2.48 -0.05 0.75", "Ge -0.05 -2.48 -0.75", "O -1.36 0.83 2.08", "O 1.36 -0.83 2.08", "O 0.83 1.36 -2.08", "O -0.83 -1.36 -2.08", "Ge -0.01 2.26 2.15", "Ge -2.26 -0.01 -2.15", "Ge 0.01 -2.26 2.15", "Ge 2.26 0.01 -2.15", "O -0.87 3.12 0.71", "O 3.12 0.87 -0.71", "O -3.12 -0.87 -0.71", "O 0.87 -3.12 0.71", "O -3.10 -0.87 2.17", "O 3.10 0.87 2.17", "O -0.87 3.10 -2.17", "O 0.87 -3.10 -2.17", "O 0.84 1.35 3.55", "O -0.84 -1.35 3.55", "O -1.35 0.84 -3.55", "O 1.35 -0.84 -3.55", "O -3.65 1.40 0.73", "O 1.40 3.65 -0.73", "O 3.65 -1.40 0.73", "O -1.40 -3.65 -0.73", "Ge -2.19 0.01 3.58", "Ge 2.19 -0.01 3.58", "Ge 0.01 2.19 -3.58", "Ge -0.01 -2.19 -3.58", "O 1.36 3.58 2.14", "O -1.36 -3.58 2.14", "O -3.58 1.36 -2.14", "O 3.58 -1.36 -2.14"]}, "warnings_in_any_run_including_those_set_aside": {"cutoff_below_recommended": "The cutoff of 420 eV is below the recommended 500 eV.", "lost_moment": "An atom or the cell lost its initial magnetic moment.", "changed_spin": "The magnetic moment of an atom or the cell changed by 0.2 Bohr magnetons between two SCF runs.", "changed_orbitals": "An atom's p, d or f electrons moved to other orbitals or atoms between two SCF runs.", "neb_electronic_states": "The barrier may be based on energies from two different electronic states.", "neb_end_point": "The last end point is at least 0.968 eV higher than another geometry on the same side of the energy maximum, so the barrier from this end point is underestimated."}, "run_times": ["a first look at one charge, with several r²SCAN relaxations side by side, in our DFT code (97 atoms): 350 s on 16 vCPUs (AMD EPYC).", "a stretch of the search, which is many r²SCAN relaxations and elastic bands, in our DFT code, 2 runs (97 atoms): 2,966 to 6,357 s each on 16 vCPUs (AMD EPYC).", "r²SCAN single point, in our DFT code, 2 runs (97 atoms): 21 to 26 s each on 16 vCPUs (AMD EPYC).", "a stretch of the search, which is many r²SCAN relaxations and elastic bands, in our DFT code (289 atoms): 3,113 s on 32 vCPUs (AMD EPYC).", "r²SCAN single point, at the higher cutoff and on the finer mesh, in our DFT code, 2 runs (289 atoms): 829 to 842 s each on 16 vCPUs (AMD EPYC).", "relaxations in r²SCAN and then in HSE06, in our DFT code (97 atoms): 203 s on 16 vCPUs (AMD EPYC).", "elastic bands in r²SCAN and then in HSE06, with their ends' relaxations, in our DFT code (97 atoms): 784 s on 16 vCPUs (AMD EPYC).", "HSE06 single point, in our DFT code (97 atoms): 151 s on 16 vCPUs (AMD EPYC)."]}